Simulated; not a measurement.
{"formula": "Ti3Si", "space_group": "Pm-3m", "property": "plasma frequency and Fermi velocity", "method": {"name": "r²SCAN", "program": "The DFT code and BoltzTraP2 26.3.1", "known_error": "In our tests on 28 metals, its plasma frequencies missed the measured ones by 13% in the median and were mostly too high, most of all in the magnets Fe and FeSn, at 1.7 and 2.6 times the measured."}, "notes": ["BoltzTraP2 interpolated the bands from 330 irreducible k-points. The sums over the Fermi surface are at 300 K, without spin–orbit coupling. The plasma frequency is Drude's, unscreened. All electrons are taken to have one mean free path λ, which isn't calculated. Correlations that make electrons heavier are left out."], "structure": {"cell": {"a": 3.96}, "sites": [["Ti", "3c", 0, 0.5, 0.5], ["Si", "1a", 0, 0, 0]], "relaxed_in": "r²SCAN", "starting_structure": "a calculated one from the Open Quantum Materials Database"}, "values": {"plasma_frequency_eV": 3.49, "rms_fermi_velocity_1e5_m_per_s": 3.06, "resistivity_times_mean_free_path_1e-16_ohm_m2": 12.9}, "ground_state": {"method": "r²SCAN", "program": "dft", "energy_above_hull_meV_per_atom": 97, "magnetic_order": "none"}, "notes_on_the_results": {"notes": ["On their own k-mesh, these sums have 0.77 states per eV and atom at the Fermi level.", "The remaining notes are on the crystal's structure and ground state.", "Another structure of this formula, one from the Materials Project in space group P4_2/n, lies 89 meV per atom below the crystal."]}, "run_times": {"this_property": ["r²SCAN single point with band energies, 5 runs (4 atoms, 686 k-points): from 7 s (bands at 60 k-points) to 15 s (bands at 320 k-points) on 4 vCPUs (Intel Xeon), summing to 55 s.", "BoltzTraP2, band interpolation and Boltzmann transport, 3 runs (4 atoms, 5 bands): from 5 s (60 irreducible k-points) to 8 s (330 irreducible k-points) on 4 vCPUs (AMD EPYC), summing to 19 s.", "Together these used 4.9 vCPU-minutes."]}}